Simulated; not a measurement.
{"formula": "CuMn3Cr2(PO4)6", "space_group": "P1", "property": "relaxed structure and formation energy", "method": {"name": "r²SCAN+U (U = 1.7 eV on Mn and 1 eV on Cr)", "program": "dft", "known_error": "On oxides and halides with a U in our tests, it missed measured formation enthalpies by 0.03 eV per atom and volumes by 1% on average. Its competing phases and elements may have used any of our builds. Put on one zero, their energies agreed within 0.13 meV per atom in nine of ten, but about one magnetic run in fifty ended in another state."}, "notes": ["A learned potential took the relaxation's first steps, and DFT finished it. No distortion of lower symmetry was looked for, except any that an order of spins or orbitals brings, so the crystal may be unstable against one.", "The hull is built from a list of measured and predicted phases of these elements, in the same method. Most of those were relaxed by a learned potential and then loosely by DFT, which in a few left the potential's cell as it was.", "The energies of the metals with a U, and of O₂, F₂ and Cl₂, each have a shift that is fitted to measured formation enthalpies.", "A label such as Mn1 counts that element's sites, in the structure's order.", "The formation energy is relative to fcc Cu, Mn's fitted energy, Cr's fitted energy, black P (measured enthalpies usually start from red P or else from white P, which lies higher) and O₂'s fitted energy.", "Our list of phases has no other structure of this formula, so none was compared.", "r²SCAN binds monovalent Cu in oxides too weakly against divalent Cu and the metal, by about 0.1 eV for each Cu atom in our test against measurement. So it makes Cu₂O unstable against CuO and Cu, though the real one is stable.", "r²SCAN+U can choose the wrong magnetic order, or give one to a crystal that really has none.", "With a U, an order of the d orbitals can distort a crystal far more than it really does."], "caution": "Some of these results are doubtful; see the notes after them.", "values": {"formation_energy_eV_per_atom": -2.19, "energy_above_hull_meV_per_atom": 99, "band_gap_eV": 0.0, "states_at_fermi_level_per_eV_per_atom": 0.07, "unenhanced_sommerfeld_coefficient_mJ_per_K2_per_mol_of_atoms": 0.17, "density_g_per_cm3": 3.59, "volume_Å3_per_atom": 11.58, "magnetic_order": "ferrimagnetic", "kind_of_order_is_decided_in_this_method": false, "net_moment_μB_per_formula_unit": 4.0, "dimensions_of_bonding": 3, "is_polar": true, "nearest_neighbours_Å": {"P–O": 1.49, "Mn–O": 1.85, "Cu–O": 1.89, "Cr–O": 2.0}, "neighbours": {"Cu": "6 O at 1.89 to 2.12 Å [CuO₆ octahedron, uneven bonds, angles 74 to 106°]", "Mn1, Mn2 and Mn3": "6 O at 1.85 to 2.23 Å [MnO₆ octahedron, uneven bonds, angles 74 to 106°]", "Cr1 and Cr2": "6 O at 2.00 to 2.09 Å [CrO₆ octahedron, angles 74 to 106°]", "P1, P2, P3, P4, P5 and P6": "4 O at 1.49 to 1.59 Å", "O1, O5, O8, O9, O12, O13, O16, O17 and O21": "1 P at 1.49 to 1.52 Å and 1 Mn at 1.85 to 2.01 Å (P–O–Mn 146 to 153°)", "O2, O6, O11, O14, O15, O18 and O19": "1 P at 1.56 to 1.59 Å, 1 Mn at 1.95 to 2.17 Å and 1 Cr at 2.00 to 2.09 Å", "O3, O7 and O23": "1 P at 1.55 to 1.56 Å, 1 Cr at 2.00 to 2.04 Å and 1 Cu at 2.01 to 2.12 Å", "O4, O20 and O24": "1 P at 1.50 Å and 1 Cu at 1.89 to 1.95 Å (P–O–Cu 144 to 149°)", "O10": "1 P at 1.59 Å, 1 Mn at 1.93 Å and 1 Cr at 2.07 Å", "O22": "1 P at 1.54 Å, 1 Cr at 2.00 Å and 1 Mn at 2.23 Å"}, "shortest_distances_of_other_pairs_Å": {"Cu–Cr": 2.86, "Mn–Cr": 2.86}, "lowest_mixture_of_other_formulas": [{"formula": "CuCr2(P2O7)2", "space_group": "P2_1/c", "share_of_atoms": 0.583, "formation_energy_eV_per_atom": -2.324, "structure_is_by_analogy": true}, {"formula": "MnPO4", "space_group": "P2_1/c", "share_of_atoms": 0.333, "formation_energy_eV_per_atom": -2.34, "structure_is_by_analogy": true}, {"formula": "MnO2", "space_group": "P4_2/mnm", "share_of_atoms": 0.083, "formation_energy_eV_per_atom": -1.836, "structure_is_from": "the Materials Project"}], "energy_above_that_mixture_meV_per_atom": 99}, "structure": {"cell": {"a": 8.189, "b": 8.237, "c": 8.352, "alpha": 61.84, "beta": 62.39, "gamma": 62.04}, "sites": [["Cu", "1a", 0, 0, 0], ["Mn", "1a", 0.2967, 0.2841, 0.2824], ["Mn", "1a", 0.5041, 0.4968, 0.4999], ["Mn", "1a", 0.7871, 0.7922, 0.7855], ["Cr", "1a", 0.145, 0.1448, 0.1408], ["Cr", "1a", 0.6467, 0.6429, 0.6428], ["P", "1a", 0.1048, 0.6833, 0.3891], ["P", "1a", 0.1895, 0.6037, 0.8923], ["P", "1a", 0.3938, 0.095, 0.6953], ["P", "1a", 0.5996, 0.8938, 0.1964], ["P", "1a", 0.6975, 0.3943, 0.0901], ["P", "1a", 0.8977, 0.1897, 0.5939], ["O", "1a", 0.0355, 0.66, 0.8065], ["O", "1a", 0.05, 0.2087, 0.3898], ["O", "1a", 0.0962, 0.8891, 0.2385], ["O", "1a", 0.1535, 0.7528, 0.9707], ["O", "1a", 0.1573, 0.5266, 0.3109], ["O", "1a", 0.1948, 0.3968, 0.0404], ["O", "1a", 0.2439, 0.0782, 0.8989], ["O", "1a", 0.258, 0.6357, 0.4732], ["O", "1a", 0.3229, 0.128, 0.5433], ["O", "1a", 0.3926, 0.0574, 0.2091], ["O", "1a", 0.3981, 0.5833, 0.7455], ["O", "1a", 0.4674, 0.2523, 0.6544], ["O", "1a", 0.5414, 0.3253, 0.1199], ["O", "1a", 0.5575, 0.889, 0.7089], ["O", "1a", 0.5734, 0.7391, 0.4029], ["O", "1a", 0.6318, 0.8268, 0.0436], ["O", "1a", 0.6579, 0.4642, 0.2449], ["O", "1a", 0.7184, 0.5505, 0.8846], ["O", "1a", 0.7356, 0.3975, 0.5753], ["O", "1a", 0.7567, 0.9582, 0.1703], ["O", "1a", 0.8241, 0.0351, 0.6291], ["O", "1a", 0.899, 0.6957, 0.5347], ["O", "1a", 0.9021, 0.2346, 0.0782], ["O", "1a", 0.9628, 0.1573, 0.7504]], "relaxed_in": "r²SCAN+U (U = 1.7 eV on Mn and 1 eV on Cr)", "before_relaxation": {"source": "a calculated one from the Alexandria database", "space_group": "R3", "cell": {"a": 8.628, "c": 20.312}, "sites": [["Cu", "3a", 0, 0, 0], ["Mn", "3a", 0, 0, 0.2087], ["Mn", "3a", 0, 0, 0.4984], ["Mn", "3a", 0, 0, 0.7098], ["Cr", "3a", 0, 0, 0.3536], ["Cr", "3a", 0, 0, 0.8554], ["P", "9b", 0.0007, 0.7027, 0.6039], ["P", "9b", 0.0354, 0.3683, 0.7699], ["O", "9b", 0.0058, 0.1743, 0.7822], ["O", "9b", 0.0059, 0.2051, 0.1658], ["O", "9b", 0.0063, 0.8007, 0.6668], ["O", "9b", 0.0093, 0.8332, 0.2817], ["O", "9b", 0.1293, 0.4562, 0.7064], ["O", "9b", 0.141, 0.6797, 0.2083], ["O", "9b", 0.1662, 0.6783, 0.5914], ["O", "9b", 0.1685, 0.4926, 0.0935]]}}, "notes_on_the_results": {"notes": ["The states at the Fermi level are averaged over about 0.1 eV. Its bands overlap so little that this average may be what gives it most of them, so they and the Sommerfeld coefficient are only rough.", "The crystal's relaxation began in space group R3 with 36 atoms in the primitive cell, and didn't keep that symmetry.", "Through its 6 O, Cu shares a face with 1 Cr, and corners with 6 P. Through its 6 O, each Mn shares a face with 1 Cr, and corners with 6 P. Through its 6 O, Cr1 shares faces with 1 Cu and 1 Mn, and corners with 6 P. Through its 6 O, Cr2 shares faces with 2 Mn, and corners with 6 P. Through its 4 O, each P shares corners with 1 Cu, 3 Mn and 2 Cr.", "The magnetic order is undecided, since the lowest states are too close to rank with confidence.", "Occupations of the d shells' natural orbitals, out of 1 for each spin, with U = 1 eV on Cr and 1.7 eV on Mn: Mn3, majority 0.99 × 3, 0.97, 0.41 and minority 0.22, 0.15, 0.09, 0.07, 0.06; Mn2, majority 0.99 × 3, 0.91, 0.41 and minority 0.23, 0.16, 0.10, 0.08, 0.06; Mn1, majority 0.99 × 3, 0.96, 0.41 and minority 0.22, 0.15, 0.09, 0.07, 0.06; Cr2, majority 0.98, 0.97 × 2, 0.28, 0.27 and minority 0.22, 0.21, 0.08 × 2, 0.07. Other sites are left out.", "The electrons with a U may settle in several states, and this is the lowest that a search found in this cell. The orbitals with a U have less symmetry than the starting structure, and the atoms were free to follow.", "Any gap is under 0.05 eV, as the valence and conduction bands touch or nearly do. They are at most 0.04 eV apart.", "The crystal comes out as a metal with its U, which suits insulators: a U favours moments, and an order of charges or orbitals that would open a gap can be missed."]}, "run_times": {"relaxation_and_ground_state": ["The learned potential PET-OMat, first guess at the structure, which DFT may not use (36 atoms): 10 s on 4 vCPUs (AMD EPYC).", "r²SCAN+U single point (36 atoms, 3×3×3 k-mesh, spin-polarised): 30 s on 16 vCPUs (AMD EPYC).", "r²SCAN+U search for the lowest filling of the orbitals, 3 runs (36 atoms, spin-polarised, light settings): from 91 s (8 k-points) to 32 min (9 k-points) on 4 vCPUs (Intel Xeon), summing to 40 min.", "r²SCAN+U single point, 61 runs (spin-polarised): from 15 s (36 atoms, 3×3×3 k-mesh, light settings) to 6.1 min (36 atoms, 6×6×6 k-mesh) on 16 vCPUs, summing to 71 min.", "r²SCAN+U relaxation, 12 runs (spin-polarised): from 2.2 min (36 atoms, 6×6×6 k-mesh, 2 steps) to 7.8 min (72 atoms, 60 k-points, 12 steps) on 16 vCPUs, summing to 60 min.", "r²SCAN+U single point with band energies, 3 runs (36 atoms, 6×6×6 k-mesh, spin-polarised): from 1.9 min (bands at 21 k-points) to 3.8 min (bands at 260 k-points) on 16 vCPUs, summing to 9.6 min.", "Together these used 40 vCPU-hours."]}}